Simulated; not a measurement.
{"formula": "LaNiIn2", "space_group": "Cmcm", "property": "optical response and colour of a metal", "method": {"name": "r²SCAN", "program": "dft", "known_error": "In our tests on 21 metals, its reflectance near 633 nm missed the measured one by 4 percentage points in the median, but by 19 to 28 in copper, TiN and AuAl₂, and in an earlier test by 38 in VN."}, "notes": ["The spectrum is that of independent particles, without local fields or spin–orbit coupling. The free electrons' damping isn't calculated, but taken as 0.1 eV. The transitions between bands are smeared by 0.1 eV, and their lifetimes, which would smooth peaks and dips, are left out.", "A reflectance is a flat surface's at normal incidence, and the colour is that of its mirror reflection in daylight. They and ε are means over polarisations. The film is free-standing and has that mean ε, and the sunlight is AM1.5G. The sphere is far smaller than the wavelength, and a value for a range is a mean over photon energy.", "r²SCAN misplaces the f levels of La, so the transitions from or to them are unreliable.", "The lowest plasmon is taken as the first energy at which ε₁ rises through zero with an ε₂ under 2, or under 5 if that zero is sharp. The strongest peak of energy loss can lie far higher. Over 8 eV ε₁ often grazes zero, so the plasmon can be many eV wide, and another zero could have counted. Its energy hasn't been tested against measurement."], "caution": "The crystal's structure or ground state is in some doubt; see the notes after the results.", "structure": {"cell": {"a": 4.393, "b": 11.062, "c": 7.474}, "sites": [["La", "4c", 0, 0.0605, 0.25], ["Ni", "4c", 0, 0.7834, 0.25], ["In", "8f", 0, 0.3457, 0.0525]], "relaxed_in": "r²SCAN", "starting_structure": "a calculated one from the Open Quantum Materials Database"}, "values": {"unscreened_plasma_energy_of_free_electrons_eV": 3.36, "least_unscreened_plasma_energy_over_polarisations_eV": 3.14, "polarisation_of_plasmon_and_onset": "along a", "lowest_plasmon_eV": 12.2, "interband_onset_eV": null, "reflectance_percent": {"450 nm": 53, "550 nm": 54, "633 nm": 54, "650 nm": 54}, "permittivity_at_633_nm": {"ε1": -0.53, "ε2": 20}, "interband_ε2": {"0.5 eV": 49, "0.75 eV": 33, "1 eV": 33, "1.25 eV": 30, "1.5 eV": 26, "2 eV": 20, "3 eV": 12, "5 eV": 7.1}, "plasmonic_quality_−ε1/ε2_at_633_nm": 0.03, "colour_CIELAB": {"L*": 78, "a*": -1, "b*": 2, "C*": 2}, "sunlight_absorbed_by_an_opaque_piece_percent": 43, "daylight_through_a_10_nm_film_percent": 24, "width_of_hyperbolic_range_eV": 0.0, "absorption_of_a_small_sphere_in_water_um2_per_um3": {"400 to 700 nm": 16, "700 to 1350 nm": 5.2}, "mean_interband_ε2_from_800_to_2500_nm": 33}, "ground_state": {"method": "r²SCAN", "program": "dft", "energy_above_hull_meV_per_atom": 16, "magnetic_order": "none"}, "notes_on_the_results": {"notes": ["The free electrons' plasma energy is 3.36 eV (3.7 along a, 3.2 along b and 3.1 along c). The plasmon is given for light polarised along a, where the crystal conducts best. That polarisation's ε₁ first rises through zero at 0.74 eV, but with an ε₂ of 32 that is too damped to count as a plasmon. The lowest zero that is sharp, or has little loss, is the plasmon at 12.20 eV.", "For light polarised along a, the ε₂ of the transitions between bands is already over 1 at 0.3 eV, the lowest energy that is looked at, so no onset is given. A clear window, in which it stays under 1 just above the plasmon, is looked for only where the plasmon lies under 5 eV.", "At 633 nm, by axis, ε is 0.79 + 19i along a, −5.5 + 23i along b and 3.1 + 19i along c. Depending on the polarisation, it reflects 52% along a, 61% along b and 50% along c, a contrast of 11 points.", "The absorption of a small sphere of it in water has no strong, clear peak between 0.5 and 5 eV, but rises to 72 μm² per μm³ by 5 eV. The sphere's plasmon needs ε₁ near −3.5 and a small ε₂.", "From 0.70 eV to 2.67 eV, ε₁ is negative for one polarisation and positive for another, and that is the widest of several such stretches. But to count as hyperbolic it has to be larger in size than ε₂ in both, and no such range is 0.05 eV wide. Within that stretch it comes nearest at 1.13 eV, where ε is 5.3 + 27i along a, 12 + 45i along b and −7.5 + 31i along c.", "The remaining notes are on the crystal's structure and ground state.", "Another structure of this formula, one built by analogy with a form of CeNiIn₂, in space group Cmcm too but with its atoms arranged differently, lies 7 meV per atom below the crystal."]}, "run_times": {"this_property": ["r²SCAN single point with independent-particle optics (8 atoms, 320 k-points, 80-point k-mesh for the optics, 142 bands, k·p interpolation between the k-points): 94 s on 4 vCPUs (AMD EPYC)."]}}